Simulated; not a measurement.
{"formula": "SrFe2As2", "space_group": "I4/mmm", "property": "the optical frequencies, with the atoms that move in each", "method": {"name": "lattice dynamics at Γ, starting from the crystal as relaxed in optB86b-vdW", "program": "VASP 6.6.1", "run_in": "optB86b-vdW", "as_run": ["VASP calculated the vibrations at Γ from displacements in optB86b-vdW, for the relaxed crystal, in its magnetic order and averaged over that order's domains."], "in_general": "The harmonic frequencies at the zone centre of the primitive cell are calculated in the ground state's own method and magnetic order, for a metal or an insulator. They leave out the longitudinal shift, anharmonicity and the rest of the zone, so they can't show that a crystal is stable. Against 15 or more crystals' measurements, r²SCAN's and HSE06's highest frequency was typically 2 or 3% off, more if soft. Our DFT code gives the force constants, or VASP the forces on displaced atoms, from which our own scripts take them. The scripts impose the crystal's symmetry and the acoustic sum rule, and find the modes."}, "notes": ["VASP calculated the vibrations at Γ from displacements in optB86b-vdW, for the relaxed crystal, in its magnetic order and averaged over that order's domains."], "values": {"lowest_optical_vibration_at_Γ_in_cm⁻¹": 114, "highest_vibration_at_Γ_without_the_longitudinal_shift_in_cm⁻¹": 293}, "structure": {"cell": {"a": 3.901, "c": 12.022}, "sites": [["Sr", "2a", 0, 0, 0], ["Fe", "4d", 0, 0.5, 0.25], ["As", "4e", 0, 0, 0.3583]], "relaxed_in": "optB86b-vdW", "starting_structure": "a measured one from the Crystallography Open Database"}, "notes_on_the_results": {"notes": ["Optical vibrations at Γ in cm⁻¹, each with the element that has the largest share of its kinetic energy: 114 (×2, 75% Sr), 116 (75% Sr), 127 (×2, 72% As), 183 (100% As), 228 (100% Fe), 273 (59% Fe), 274 (×2, 54% Fe), 293 (×2, 72% Fe).", "Each element's frequency in cm⁻¹, if one of its atoms moved in every primitive cell, all in step, with the other atoms held, as a root mean square over sites and directions: Sr 100, Fe 229 and As 187. That leaves out the forces between an atom and its own copies, the nearest 3.9 Å away, so an atom that moved alone could be far faster. The root mean square of all the frequencies at Γ, with the three acoustic ones as zero, is 192 cm⁻¹."]}, "run_times": {"this_calculation": ["VASP, optB86b-vdW forces in one displaced cell for Γ phonons, 12 runs (10 atoms, 504 k-points, spin-polarised): 9.0 to 54 min each on 16 vCPUs (AMD EPYC), summing to 5.1 h."]}}